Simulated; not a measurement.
{"formula": "ZrTe3O8", "space_group": "Ia-3", "property": "relaxed structure and ground state", "method": {"name": "r²SCAN0", "program": "dft", "in_general": "The crystal is relaxed with density functional theory in a plane-wave PAW code, using r²SCAN0, a hybrid of r²SCAN with a quarter of exact exchange, with spin. DFT starts from a learned potential's guess (PET-MAD or PET-OMat) where that lies near the starting structure, and from the starting structure too where the guess goes far. A few collinear magnetic orders are tried wherever a moment survives, and the relaxation keeps the starting symmetry unless such an order lowers it. All this is at 0 K, for perfectly ordered crystals, without zero-point energy, spin–orbit coupling, a Hubbard U or long-range dispersion forces. Here r²SCAN relaxes each crystal first and searches its magnetic orders. r²SCAN0 then relaxes it again on a coarser k-mesh, and its energy is corrected to the usual mesh by the change that r²SCAN shows between the two. In HSE06, where we tested it, that leaves an error of about 2 meV per atom in an insulator, and up to 20 in a metal. Where both functionals give a crystal no moments and a gap of over 0.15 eV, and r²SCAN shows that the coarser mesh displaces its structure, that is corrected in the same way."}, "values": {"volume_Å3_per_atom": 15.22, "density_g_per_cm3": 5.47, "formation_energy_eV_per_atom": -1.725, "band_gap_eV": 6.26, "least_direct_gap_eV": 6.26, "magnetic_order": "none"}, "structure": {"cell": {"a": 11.347}, "sites": [["Zr", "8a", 0, 0, 0], ["Te", "24d", 0.2005, 0, 0.25], ["O", "16c", 0.1649, 0.1649, 0.1649], ["O", "48e", 0.0632, 0.1408, 0.5976]], "relaxed_in": "r²SCAN0", "starting_structure": "a measured one from the Crystallography Open Database", "before_relaxation": {"space_group": "Ia-3", "cell": {"a": 11.308}, "sites": [["Zr", "8a", 0, 0, 0], ["Te", "24d", 0.2064, 0, 0.25], ["O", "16c", 0.1707, 0.1707, 0.1707], ["O", "48e", 0.0621, 0.138, 0.6035]]}}, "measured": ["Measured at an unlisted temperature: a = 11.308 Å (Zeitschrift für Kristallographie - New Crystal Structures 218, 293, 2003; COD 8100418). The relaxed volume is 1.0% larger. In the measured cell, the relaxed fractional coordinates put every atom within 0.12 Å of its measured place."], "notes_on_the_results": {"notes": ["Relaxed ZrTe₃O₈: space group Ia-3, 48 atoms in the primitive cell, 15.22 Å³ per atom, 5.47 g/cm³", "Neighbours: Zr has 6 O at 2.07 Å [ZrO₆ octahedron]. Te has 4 O (2 at 1.85 and 2 at 2.14 Å, the nearest two 102° apart). O1 has 3 Te at 2.14 Å. O2 has 1 Te at 1.85 Å and 1 Zr at 2.07 Å (Te–O–Zr 136°).", "Formation energy: −1.725 eV per atom, from ω-Zr (space group P6/mmm; r²SCAN0 puts this form 18 meV per atom lower than hcp Zr), trigonal Te (space group P3_121) and O₂ molecules.", "Magnetism: no moments.", "r²SCAN had relaxed the crystal to 15.40 Å³ per atom.", "Band gap (r²SCAN0): 6.26 eV, direct, at Γ. On this structure r²SCAN's gap is 4.39 eV, and direct."]}, "run_times": {"this_calculation": ["The learned potential PET-MAD, first guess at the structure, which DFT may not use (48 atoms): 19 s on 4 vCPUs (AMD EPYC).", "r²SCAN single point, 3 runs (48 atoms): from 9 s (4×4×4 k-mesh) to 21 s (3×3×3 k-mesh, spin-polarised) on 16 vCPUs (Intel Xeon), summing to 40 s.", "r²SCAN single point (48 atoms, 2×2×2 k-mesh): 8 s on 4 vCPUs (AMD EPYC).", "r²SCAN relaxation (48 atoms, 3×3×3 k-mesh, 7 steps): 9 s on 16 vCPUs (AMD EPYC).", "r²SCAN0 relaxation (48 atoms, 2×2×2 k-mesh, 5 steps): 92 s on 16 vCPUs (Intel Xeon).", "r²SCAN single point with band energies, 2 runs (48 atoms, 3×3×3 k-mesh): 14 s (bands at 2 k-points) and 18 s (bands at 25 k-points) on 16 vCPUs (AMD EPYC).", "r²SCAN0 single point (48 atoms, 2×2×2 k-mesh): 19 s on 16 vCPUs (AMD EPYC).", "Together these used 53 vCPU-minutes."]}}